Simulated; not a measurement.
{"material": "amorphous Zr₀.₉La₀.₁O₁.₉₅ on SiGe", "family": "amorphous insulators on silicon, germanium and other cubic channels", "design": {"channel": "SiGe", "host": "Zr", "guest": "La", "share": 0.1, "nitrogen": 0}, "what": "one cell of amorphous Zr₀.₉La₀.₁O₁.₉₅", "formula": "La4Zr31O68", "method": "Quenched from the melt with the learned potential PET-MAD, which also gave the vibrations, and relaxed with its cell in r²SCAN (our DFT code). The gap with vibrations is from one snapshot, so its difference from the gap at rest is noisy. A gap is at Γ. It passes over one filled level for every 20 anions, and up to as many empty ones that are spread over fewer than ten atoms. The optical permittivity is from r²SCAN in VASP.", "check_against_measurements": {"summary": "This method failed its check, against internal photoemission from one group on 12 channels and photoemission from seven groups on silicon. Between channels, a change in the insulator's conduction edge over the channel's valence edge was 0.68 eV off (root mean square), where 0.5 was allowed and predicting no change gives 0.70. A change of insulator was 0.69 eV off for electrons, against 0.64, and 0.87 for holes, against 0.92. Without silica, both were about twice as far off as predicting no change. Against internal photoemission, the conduction edges of insulators other than silica lay 0.5 eV too low on silicon, on average, and 0.5 eV too high on germanium. Barriers for holes were 0.7 eV too high on average, and Al₂O₃'s and HfO₂'s on silicon 0.9 to 2.3 eV too high. Nine of the alloy channels weren't compared, SiGe among them. The channel's gap, which the barrier for electrons subtracts, is unchecked, as are the density, the permittivity and the bonds.", "properties": {}}, "caveats": ["By our own rule, a cell is partly crystallised if its cations' strongest Bragg peak is over half a perfect crystal's. Glassy ones have 0.15 to 0.4 of it, and some lie between.", "The hybrid's gaps of these glasses can miss those of real films by about 2 eV either way. Silica's is 9.9 eV against a measured 8.9 (Afanas'ev and Stesmans, 2000)."], "quench_ps": 14.1, "partly_crystallised": false, "density_g_cm3": 5.189, "optical_permittivity_zz": 4.362, "gap_ev": {"r2scan": 4.23, "hse06": 5.294, "dielectric_dependent_pbe0": 5.864, "dielectric_dependent_pbe0_with_vibrations": 5.533}, "cations": {"La": {"anions_around": 7.5, "median_bond_angstrom": 2.576}, "Zr": {"anions_around": 6.161, "median_bond_angstrom": 2.104}}, "largest_force_left_ev_angstrom": 0.047, "structure_from_learned_potential": {"lattice_angstrom": [[11.265, 0.0, 0.0], [0.0, 11.265, 0.0], [0.0, 0.0, 11.265]], "sites_fractional": [["O", 0.965, 0.8111, 0.1952], ["O", 0.0524, 0.421, 0.4502], ["O", 0.5742, 0.0282, 0.9631], ["Zr", 0.9043, 0.2964, 0.3742], ["O", 0.3263, 0.9596, 0.9083], ["O", 0.5561, 0.7196, 0.3668], ["Zr", 0.2634, 0.3998, 0.81], ["O", 0.8257, 0.2652, 0.5573], ["O", 0.3793, 0.9232, 0.6617], ["Zr", 0.95, 0.9457, 0.5293], ["O", 0.5809, 0.0857, 0.2123], ["O", 0.0634, 0.9754, 0.3733], ["O", 0.8477, 0.8067, 0.5757], ["La", 0.0853, 0.6091, 0.5773], ["O", 0.2784, 0.8263, 0.3997], ["Zr", 0.5703, 0.477, 0.1307], ["O", 0.4709, 0.3248, 0.1921], ["Zr", 0.1543, 0.2825, 0.5381], ["O", 0.1386, 0.0892, 0.5798], ["Zr", 0.2984, 0.881, 0.0705], ["Zr", 0.6903, 0.8441, 0.4515], ["O", 0.8862, 0.518, 0.6432], ["Zr", 0.2901, 0.2714, 0.1129], ["O", 0.2415, 0.7478, 0.957], ["O", 0.687, 0.5818, 0.2075], ["Zr", 0.7997, 0.6794, 0.6985], ["O", 0.7874, 0.4359, 0.4169], ["O", 0.6961, 0.7909, 0.0349], ["O", 0.1952, 0.4352, 0.6494], ["O", 0.2354, 0.4046, 0.2432], ["Zr", 0.2689, 0.587, 0.0481], ["O", 0.2637, 0.7038, 0.6498], ["Zr", 0.2301, 0.9302, 0.5519], ["O", 0.2632, 0.2086, 0.8141], ["Zr", 0.075, 0.0916, 0.7627], ["O", 0.6076, 0.3928, 0.6411], ["O", 0.97, 0.123, 0.8969], ["Zr", 0.5881, 0.1994, 0.0661], ["La", 0.7356, 0.0108, 0.7932], ["O", 0.1825, 0.5472, 0.8775], ["La", 0.9076, 0.2637, 0.0324], ["Zr", 0.8855, 0.3542, 0.7093], ["Zr", 0.0003, 0.5795, 0.9279], ["Zr", 0.3833, 0.4181, 0.3509], ["O", 0.6777, 0.5735, 0.7952], ["Zr", 0.6557, 0.309, 0.4911], ["O", 0.4128, 0.5648, 0.1915], ["O", 0.7557, 0.1189, 0.0756], ["Zr", 0.5044, 0.0304, 0.5799], ["Zr", 0.5797, 0.9128, 0.1042], ["Zr", 0.595, 0.7051, 0.9035], ["Zr", 0.6028, 0.4022, 0.8209], ["O", 0.714, 0.804, 0.803], ["O", 0.5444, 0.9465, 0.4167], ["O", 0.7534, 0.2994, 0.8175], ["O", 0.9415, 0.393, 0.2264], ["O", 0.9569, 0.4173, 0.8809], ["O", 0.8779, 0.6221, 0.0451], ["O", 0.9216, 0.0271, 0.6843], ["O", 0.5358, 0.1775, 0.4636], ["O", 0.252, 0.7314, 0.183], ["O", 0.9603, 0.6818, 0.7883], ["O", 0.3082, 0.4107, 0.001], ["O", 0.5382, 0.109, 0.7376], ["O", 0.1055, 0.5561, 0.0986], ["O", 0.6589, 0.9455, 0.6102], ["Zr", 0.811, 0.7313, 0.1684], ["O", 0.4596, 0.7244, 0.7889], ["O", 0.5567, 0.4463, 0.4006], ["O", 0.4207, 0.9142, 0.2105], ["O", 0.0677, 0.2124, 0.3951], ["O", 0.0791, 0.8189, 0.5201], ["O", 0.4691, 0.7891, 0.0294], ["O", 0.0413, 0.2636, 0.691], ["O", 0.4224, 0.4548, 0.7677], ["O", 0.6841, 0.3506, 0.0672], ["O", 0.7102, 0.8921, 0.2329], ["O", 0.3447, 0.0481, 0.4753], ["O", 0.1223, 0.2177, 0.1005], ["O", 0.1577, 0.9239, 0.7363], ["O", 0.0797, 0.642, 0.357], ["Zr", 0.6935, 0.5802, 0.393], ["Zr", 0.3893, 0.7167, 0.313], ["O", 0.8154, 0.9833, 0.4166], ["O", 0.9292, 0.1477, 0.2309], ["O", 0.3166, 0.3193, 0.4756], ["O", 0.5451, 0.5373, 0.9697], ["Zr", 0.7694, 0.0679, 0.2554], ["O", 0.1667, 0.952, 0.1664], ["Zr", 0.1077, 0.1054, 0.2503], ["Zr", 0.0807, 0.4884, 0.2721], ["Zr", 0.4131, 0.1137, 0.8671], ["La", 0.4556, 0.5962, 0.6194], ["O", 0.3467, 0.5786, 0.4259], ["O", 0.5135, 0.2694, 0.9119], ["O", 0.7395, 0.2225, 0.3399], ["O", 0.2857, 0.1573, 0.2662], ["Zr", 0.2938, 0.8085, 0.7902], ["O", 0.6634, 0.6671, 0.5571], ["O", 0.8017, 0.7167, 0.3575], ["Zr", 0.4343, 0.0684, 0.3234], ["Zr", 0.1069, 0.8133, 0.2992], ["O", 0.3933, 0.1389, 0.0516]]}, "structure_after_r2scan": {"lattice_angstrom": [[11.333, 0.1, 0.099], [0.1, 11.101, -0.012], [0.099, -0.012, 11.376]], "sites_fractional": [["O", 0.9657, 0.8018, 0.1842], ["O", 0.055, 0.4194, 0.45], ["O", 0.5779, 0.0303, 0.961], ["Zr", 0.9007, 0.2939, 0.3755], ["O", 0.3324, 0.9595, 0.9115], ["O", 0.5496, 0.7181, 0.3812], ["Zr", 0.2671, 0.4014, 0.8078], ["O", 0.8254, 0.2622, 0.5576], ["O", 0.3813, 0.9349, 0.6726], ["Zr", 0.9536, 0.95, 0.5265], ["O", 0.5775, 0.0865, 0.2135], ["O", 0.0526, 0.9668, 0.362], ["O", 0.8499, 0.807, 0.5714], ["La", 0.0914, 0.6107, 0.5762], ["O", 0.2716, 0.8259, 0.3979], ["Zr", 0.5689, 0.48, 0.1265], ["O", 0.4717, 0.326, 0.1905], ["Zr", 0.1516, 0.28, 0.5357], ["O", 0.1264, 0.0731, 0.576], ["Zr", 0.3062, 0.8821, 0.0716], ["Zr", 0.6938, 0.8457, 0.4554], ["O", 0.8923, 0.5161, 0.6412], ["Zr", 0.2876, 0.2705, 0.1145], ["O", 0.2532, 0.7458, 0.96], ["O", 0.6824, 0.582, 0.2078], ["Zr", 0.8036, 0.6807, 0.6955], ["O", 0.7833, 0.4346, 0.4206], ["O", 0.6991, 0.7907, 0.0339], ["O", 0.1968, 0.4322, 0.6495], ["O", 0.2378, 0.4116, 0.2398], ["Zr", 0.2644, 0.5837, 0.0507], ["O", 0.2712, 0.7203, 0.6436], ["Zr", 0.2343, 0.9189, 0.5594], ["O", 0.2699, 0.2115, 0.8121], ["Zr", 0.0677, 0.0854, 0.7616], ["O", 0.6087, 0.398, 0.6427], ["O", 0.964, 0.1238, 0.8966], ["Zr", 0.5851, 0.1999, 0.0668], ["La", 0.7335, 0.0216, 0.7914], ["O", 0.1814, 0.5488, 0.8795], ["La", 0.903, 0.2643, 0.0339], ["Zr", 0.8856, 0.3525, 0.7089], ["Zr", 0.9988, 0.5771, 0.9258], ["Zr", 0.3842, 0.417, 0.3499], ["O", 0.6838, 0.573, 0.7945], ["Zr", 0.6539, 0.3091, 0.4947], ["O", 0.4151, 0.5669, 0.194], ["O", 0.7533, 0.1168, 0.0788], ["Zr", 0.5033, 0.0339, 0.5815], ["Zr", 0.5836, 0.9147, 0.104], ["Zr", 0.5998, 0.708, 0.8999], ["Zr", 0.6022, 0.4037, 0.8212], ["O", 0.7186, 0.8069, 0.8029], ["O", 0.547, 0.9503, 0.4186], ["O", 0.7515, 0.2936, 0.8135], ["O", 0.9397, 0.3951, 0.2319], ["O", 0.9562, 0.4138, 0.878], ["O", 0.8721, 0.6137, 0.0416], ["O", 0.9178, 0.0249, 0.6863], ["O", 0.5301, 0.1826, 0.466], ["O", 0.2538, 0.7313, 0.1827], ["O", 0.9613, 0.6789, 0.7865], ["O", 0.3085, 0.4084, 0.9997], ["O", 0.5416, 0.1181, 0.7344], ["O", 0.1005, 0.5579, 0.0996], ["O", 0.6564, 0.9451, 0.6111], ["Zr", 0.8099, 0.7274, 0.1654], ["O", 0.4674, 0.7269, 0.7847], ["O", 0.5525, 0.4475, 0.4096], ["O", 0.4231, 0.9115, 0.2139], ["O", 0.0634, 0.2067, 0.3972], ["O", 0.0796, 0.8229, 0.5361], ["O", 0.476, 0.7932, 0.0278], ["O", 0.0416, 0.2602, 0.6883], ["O", 0.4239, 0.4595, 0.7664], ["O", 0.6831, 0.3504, 0.064], ["O", 0.7096, 0.8902, 0.2324], ["O", 0.3431, 0.0445, 0.4797], ["O", 0.1205, 0.2215, 0.1047], ["O", 0.1615, 0.9248, 0.7498], ["O", 0.0784, 0.6444, 0.3575], ["Zr", 0.6906, 0.5808, 0.3912], ["Zr", 0.3884, 0.7171, 0.3153], ["O", 0.8142, 0.9841, 0.4161], ["O", 0.9259, 0.1479, 0.2323], ["O", 0.3104, 0.3149, 0.4675], ["O", 0.5454, 0.5391, 0.9665], ["Zr", 0.7663, 0.0674, 0.2566], ["O", 0.1667, 0.9527, 0.1606], ["Zr", 0.1044, 0.1043, 0.2501], ["Zr", 0.0787, 0.4887, 0.2732], ["Zr", 0.4162, 0.1149, 0.8653], ["La", 0.4652, 0.597, 0.6132], ["O", 0.3427, 0.5774, 0.4269], ["O", 0.5147, 0.2707, 0.9133], ["O", 0.7363, 0.2226, 0.3431], ["O", 0.2832, 0.154, 0.2651], ["Zr", 0.3019, 0.8109, 0.7951], ["O", 0.6694, 0.6663, 0.5577], ["O", 0.8006, 0.7137, 0.3535], ["Zr", 0.4326, 0.0675, 0.3289], ["Zr", 0.1058, 0.8109, 0.2838], ["O", 0.3933, 0.1388, 0.0496]]}, "run_times": ["r²SCAN and HSE06 on the channel's crystal in our DFT code (8 atoms): 40 s on 16 vCPUs (AMD EPYC).", "melt, quench and vibrations of the glass with PET-MAD, 6 runs (103 atoms): 1,222 to 3,414 s each on 4 vCPUs (AMD EPYC, Intel Xeon).", "r²SCAN relaxation of the glass in our DFT code, 6 runs (103 atoms): 112 to 885 s each on 16 vCPUs (AMD EPYC, Intel Xeon).", "levels of the glass in our DFT code, once with HSE06 and twice with dielectric-dependent PBE0, 6 runs (103 atoms): 249 to 346 s each on 16 vCPUs (AMD EPYC, Intel Xeon).", "melt and quench of the insulator on the channel with PET-MAD, 10 runs (219 atoms): 599 to 1,039 s each on 16 vCPUs (AMD EPYC, Intel Xeon).", "r²SCAN relaxation of the stack in our DFT code, 10 runs (219 atoms): 155 to 654 s each on 16 vCPUs (Intel Xeon)."]}